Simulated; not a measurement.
{"formula": "Zr3Ru2Pd", "space_group": "P4/mmm", "property": "optical response and colour of a metal", "method": {"name": "r²SCAN", "program": "dft", "known_error": "In our tests on 21 metals, its reflectance near 633 nm missed the measured one by 4 percentage points in the median, but by 19 to 28 in copper, TiN and AuAl₂, and in an earlier test by 38 in VN."}, "notes": ["The spectrum is that of independent particles, without local fields or spin–orbit coupling. The free electrons' damping isn't calculated, but taken as 0.1 eV. The transitions between bands are smeared by 0.1 eV, and their lifetimes, which would smooth peaks and dips, are left out.", "A reflectance is a flat surface's at normal incidence, and the colour is that of its mirror reflection in daylight. They and ε are means over polarisations. The film is free-standing and has that mean ε, and the sunlight is AM1.5G. The sphere is far smaller than the wavelength, and a value for a range is a mean over photon energy. The dip is the lowest clear local minimum from 390 to 750 nm, and its place is only rough.", "The lowest plasmon is taken as the first energy at which ε₁ rises through zero with an ε₂ under 2, or under 5 if that zero is sharp. The strongest peak of energy loss can lie far higher. Over 8 eV ε₁ often grazes zero, so the plasmon can be many eV wide, and another zero could have counted. Its energy hasn't been tested against measurement."], "structure": {"cell": {"a": 3.232, "c": 10.199}, "sites": [["Zr", "1a", 0, 0, 0], ["Zr", "2g", 0, 0, 0.3233], ["Ru", "2h", 0.5, 0.5, 0.1628], ["Pd", "1d", 0.5, 0.5, 0.5]], "relaxed_in": "r²SCAN", "starting_structure": "a calculated one from the Alexandria database"}, "values": {"unscreened_plasma_energy_of_free_electrons_eV": 4.56, "least_unscreened_plasma_energy_over_polarisations_eV": 4.42, "polarisation_of_plasmon_and_onset": "none, as they are those of the mean ε", "lowest_plasmon_eV": 11.49, "interband_onset_eV": null, "reflectance_percent": {"450 nm": 46, "550 nm": 50, "633 nm": 54, "650 nm": 56}, "permittivity_at_633_nm": {"ε1": -1.1, "ε2": 19}, "dip_in_reflectance": {"wavelength_nm": 400, "reflectance_percent": 43}, "interband_ε2": {"0.5 eV": 58, "0.75 eV": 56, "1 eV": 41, "1.25 eV": 27, "1.5 eV": 25, "2 eV": 18, "3 eV": 14, "5 eV": 12}, "plasmonic_quality_−ε1/ε2_at_633_nm": 0.06, "colour_CIELAB": {"L*": 76, "a*": 1, "b*": 6, "C*": 6}, "sunlight_absorbed_by_an_opaque_piece_percent": 42, "daylight_through_a_10_nm_film_percent": 26, "width_of_hyperbolic_range_eV": 0.0, "absorption_of_a_small_sphere_in_water_um2_per_um3": {"400 to 700 nm": 14, "700 to 1350 nm": 4.9}, "mean_interband_ε2_from_800_to_2500_nm": 41}, "ground_state": {"method": "r²SCAN", "program": "dft", "energy_above_hull_meV_per_atom": 43, "magnetic_order": "none"}, "notes_on_the_results": {"notes": ["The free electrons' plasma energy is 4.56 eV (4.4 across c and 4.8 along c). The mean ε₁ first rises through zero at 2.07 eV, but with an ε₂ of 18 that is too damped to count as a plasmon. The lowest zero that is sharp, or has little loss, is the plasmon at 11.49 eV.", "Up to 8 eV, the mean ε₂ of the transitions between bands has a local peak of 20 at 4.0 eV. It is already over 1 at 0.3 eV, the lowest energy that is looked at, so no onset is given. A clear window, in which it stays under 1 just above the plasmon, is looked for only where the plasmon lies under 5 eV.", "At 633 nm, depending on the polarisation, it reflects 56% across c and 50% along c, a contrast of 5 points by the unrounded values.", "The absorption of a small sphere of it in water has no strong, clear peak between 0.5 and 5 eV, but rises to 45 μm² per μm³ by 5 eV. The sphere's plasmon needs ε₁ near −3.5 and a small ε₂.", "From 1.49 eV to 1.91 eV, ε₁ is negative for one polarisation and positive for another, and that is the widest of several such stretches. But to count as hyperbolic it has to be larger in size than ε₂ in both, and no such range is 0.05 eV wide. Within that stretch it comes nearest at 1.60 eV, where ε is 1.9 + 26i across c and −11 + 23i along c."]}, "run_times": {"this_property": ["r²SCAN single point with independent-particle optics (6 atoms, 588 k-points, 147-point k-mesh for the optics, 106 bands, k·p interpolation between the k-points): 50 s on 4 vCPUs (Intel Xeon)."]}}